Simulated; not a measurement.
{"formula": "Li4Ag3CaF12", "space_group": "Im-3", "property": "orbital make-up of the electronic states", "method": {"name": "r²SCAN, with Löwdin's projections of the states", "program": "our DFT code", "known_error": "In our tests on 61 crystals, our DFT code and VASP agreed within 0.05 eV on a centre and 1 point on a share nine times in ten, but another choice of orbitals often changes a share by 10 to 60% of itself, and typically moves a centre by 0.1 eV, or by 0.3 for an early metal's d and 0.7 for a metal's p."}, "notes": ["Our DFT code projects the states on free atoms' orbitals, made orthogonal by Löwdin's method, and our own script averages over energy, so counts and shares are approximate.", "A shell's centre is the mean energy of the middle 80% of its filled states, over all its element's atoms, and its marks are the means around their 10% and 90% points. Its count includes its share of the bonds, so a formally empty shell has one too.", "What a shell has below the lowest energy that is counted, as in the 2s bands of N, O and F, is left out, so its count can be short.", "Energies are from the valence-band top, and states are counted down to −12 eV. A shell may have gaps between its marks, so its centre is a mean and needn't be a level. Weight in a distant band can pull a mark far out, and the centre too.", "The shares of the highest filled and the lowest empty state are means over any states that are degenerate with them. Those within 0.3 eV can differ, since a flatter band nearby can outweigh that state.", "The rest of the states lies in shells that aren't named, such as most elements' outer s, or in no orbital, as between the atoms. Most metals' empty p shells aren't projected on, so their neighbours' counts and shares take in part of that weight.", "The empty d shell of Ca is projected on for the shares, and not for the counts.", "The d shell of Ca is wide enough to take in part of the neighbours' states, so its weight in the filled states can be too high.", "The remaining notes are on the crystal's structure and ground state.", "r²SCAN can choose the wrong magnetic order, or give one to a crystal that really has none."], "caution": "The crystal's structure or ground state is in some doubt; see the notes after the results.", "values": {"filled_shells": {"Ag 4d": {"electrons_per_atom": 9.3, "centre_eV": -2.39, "lower_mark_eV": -4.8, "upper_mark_eV": -0.8}, "F 2p": {"electrons_per_atom": 5.7, "centre_eV": -2.99, "lower_mark_eV": -4.7, "upper_mark_eV": -1.4}}, "shares_within_0.3_eV_of_the_valence_band_top_percent": {"F 2p": 54, "Ag 4d": 44, "the rest": 2}, "shares_within_0.3_eV_of_the_conduction_band_bottom_percent": {"Ag 4d": 57, "F 2p": 41, "the rest": 2}, "shares_of_the_highest_filled_state_percent": {"F 2p": 54, "Ag 4d": 44, "the rest": 2}, "shares_of_the_lowest_empty_state_percent": {"Ag 4d": 57, "F 2p": 40, "Ca 3d": 1, "the rest": 2}, "other_spins_edge_below_the_valence_band_top_eV": 0.53, "other_spins_edge_above_the_conduction_band_bottom_eV": 3.54, "top_and_bottom_have_opposite_spins": true}, "structure": {"cell": {"a": 7.538}, "sites": [["Li", "8c", 0.25, 0.25, 0.25], ["Ag", "6b", 0, 0.5, 0.5], ["Ca", "2a", 0, 0, 0], ["F", "24g", 0, 0.183, 0.29]], "relaxed_in": "r²SCAN", "starting_structure": "a calculated one from the Alexandria database"}, "ground_state": {"method": "r²SCAN", "program": "our DFT code", "energy_above_hull_meV_per_atom": 5, "magnetic_order": "ferromagnetic", "kind_of_order_is_decided_in_this_method": false}, "notes_on_the_results": {"notes": ["The remaining notes are on the crystal's structure and ground state.", "The magnetic order is undecided, since the lowest states are too close to rank with confidence.", "Without a U, the gap in r²SCAN of a compound with moments on an open d shell can be several times too narrow."]}, "run_times": {"this_property": ["Our DFT code, r²SCAN single point with density of states, 2 runs (20 atoms, 5×5×5 k-mesh, 11×11×11 k-mesh for the density of states, spin-polarised): 25 to 28 s each on 16 vCPUs (Intel Xeon).", "Of these, the runs added for the analysis of the shells (methods run: r²SCAN) used 6.7 vCPU-minutes.", "Of these, the runs added for the analysis of the band edges (methods run: r²SCAN) used 7.5 vCPU-minutes.", "A calculation may also rest on runs that weren't added for it."]}}